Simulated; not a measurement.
{"formula": "CeRuSi2", "space_group": "P2_1/m", "property": "a calculation that gave no result", "of": {"calculation": "the Raman spectrum"}, "method": {"name": "the Raman spectrum, for the crystal as relaxed in r²SCAN", "program": "dft"}, "notes": ["The remaining notes are on the crystal's structure and ground state.", "r²SCAN leaves the 4f electron of trivalent Ce at the Fermi level, which can make an insulator a metal. A partly filled 4f shell has several states in r²SCAN, and a calculation can end in one that is up to 0.1 eV per atom above the lowest.", "r²SCAN can give a metal moments that are too large, or that the real one lacks, and can choose the wrong order."], "structure": {"cell": {"a": 4.459, "b": 4.106, "c": 8.271, "beta": 102.77}, "sites": [["Ce", "2e", 0.0929, 0.25, 0.2021], ["Ru", "2e", 0.385, 0.25, 0.6126], ["Si", "2e", 0.4632, 0.25, 0.9086], ["Si", "2e", 0.8327, 0.25, 0.506]], "relaxed_in": "r²SCAN", "starting_structure": "a calculated one from the Materials Project"}, "ground_state": {"method": "r²SCAN", "program": "dft", "energy_above_hull_meV_per_atom": 0, "magnetic_order": "antiferromagnetic"}, "notes_on_the_results": {"notes": ["The electrons, or their response, did not reach self-consistency."]}, "run_times": {"this_calculation": ["r²SCAN finite-difference Γ-point phonons with their ground state, with its SCF unconverged, 2 runs (16 atoms, 300 k-points, spin-polarised): 25 to 34 min each on 16 vCPUs."]}}